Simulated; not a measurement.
{"formula": "Sr2YTaO6", "space_group": "P2_1/c", "property": "electric field gradients and quadrupole couplings", "method": {"name": "r²SCAN", "program": "dft", "known_error": "In our tests on 74 crystals, 83 quadrupole couplings of various elements lay typically 10% from the measured ones, and within 25% four times in five, though small ones can be far off."}, "notes": ["The gradients are for atoms at rest. Vzz is the tensor's principal value of largest size. A coupling is the size of eQVzz/h, for the isotope's tabulated quadrupole moment Q (Stone, IAEA, INDC(NDS)-0833, 2021). A site's number counts its element's sites in the structure's order.", "Spin–orbit coupling is left out, which can move the gradients at and beside Ta. In our tests it moved some heavy elements' by next to nothing, and Bi's in Bi₂Se₃ by over half.", "The remaining notes are on the crystal's structure and ground state.", "In a wide-gap oxide of Ti, V, Nb, Ta, Mo or W, the gap in r²SCAN is typically 0 to 15% below the measured edge of absorption, by our tests."], "caution": "Some of these results are doubtful; see the notes after them.", "values": {"sites": {"Sr": {"Vzz_1e21_V_per_m2": -4.7, "asymmetry": 0.28, "isotope": "87Sr", "quadrupole_coupling_size_MHz": 34.7, "highest_NQR_line_MHz": 5.74}, "Y": {"Vzz_1e21_V_per_m2": 1.5, "asymmetry": 0.11}, "Ta": {"Vzz_1e21_V_per_m2": 3.43, "asymmetry": 0.71, "isotope": "181Ta", "quadrupole_coupling_size_MHz": 263, "highest_NQR_line_MHz": 53.3}, "O1": {"Vzz_1e21_V_per_m2": -0.67, "asymmetry": 0.64, "Vzz_axis": "at 62° to its shortest bond (to Ta)", "isotope": "17O", "quadrupole_coupling_size_MHz": 0.412, "highest_NQR_line_MHz": 0.116}, "O2": {"Vzz_1e21_V_per_m2": 1.03, "asymmetry": 0.74, "Vzz_axis": "at 84° to its shortest bond (to Ta)", "isotope": "17O", "quadrupole_coupling_size_MHz": 0.635, "highest_NQR_line_MHz": 0.175}, "O3": {"Vzz_1e21_V_per_m2": 0.98, "asymmetry": 0.91, "Vzz_axis": "at 84° to its shortest bond (to Ta)", "isotope": "17O", "quadrupole_coupling_size_MHz": 0.605, "highest_NQR_line_MHz": 0.162}}}, "structure": {"cell": {"a": 5.808, "b": 5.884, "c": 10.07, "beta": 125.02}, "sites": [["Sr", "4e", 0.258, 0.0363, 0.7496], ["Y", "2a", 0, 0, 0], ["Ta", "2d", 0.5, 0, 0.5], ["O", "4e", 0.1848, 0.0238, 0.2655], ["O", "4e", 0.2676, 0.6973, 0.041], ["O", "4e", 0.3502, 0.226, 0.0447]], "relaxed_in": "r²SCAN", "starting_structure": "a measured one from the Crystallography Open Database"}, "ground_state": {"method": "r²SCAN", "program": "dft", "energy_above_hull_meV_per_atom": 0, "magnetic_order": "none"}, "notes_on_the_results": {"notes": ["By Löwdin's projections, O1's p orbital along the axis of Vzz holds 1.67 electrons, and the two across it 1.66 each on average; O2's p orbital along the axis of Vzz holds 1.66 electrons, and the two across it 1.67 each on average; O3's p orbital along the axis of Vzz holds 1.66 electrons, and the two across it 1.67 each on average. These counts move charge from anions to cations, so they compare only between sites with like neighbours, and to about 0.03 electron. So small an imbalance says little about the gradient.", "Where the asymmetry is near 1, Vzz's sign and axis say little."]}, "run_times": {"this_property": ["r²SCAN single point with electric field gradients (20 atoms, 150 k-points): 17 s on 16 vCPUs (Intel Xeon).", "r²SCAN single point (20 atoms, 150 k-points): 9 s on 16 vCPUs (AMD EPYC).", "Together these used 6.9 vCPU-minutes."]}}